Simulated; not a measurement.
{"formula": "Pr2Cu2O2TeSe", "space_group": "P4mm", "property": "relaxed structure and formation energy", "method": {"name": "r²SCAN", "program": "our DFT code", "known_error": "On compounds of trivalent lanthanides with 4f in the core in our tests, it missed measured volumes by 1.5% and five formation enthalpies by 0.1 eV per atom on average. Its competing phases and elements may have used any of our builds. Put on one zero, their energies agreed within 0.13 meV per atom in nine of ten, but about one magnetic run in fifty ended in another state."}, "notes": ["A learned potential took the relaxation's first steps, and DFT finished it. No distortion of lower symmetry was looked for, except any that an order of spins or orbitals brings, so the crystal may be unstable against one.", "The values with spin–orbit coupling rest on a further run, with no atom moved. All the others leave it out.", "The hull is built from a list of measured and predicted phases of these elements, in the same method. Most of those were relaxed by a learned potential and then loosely by DFT, which in a few left the potential's cell as it was.", "A label such as Pr1 counts that element's sites, in the structure's order.", "Our list of phases has no other structure of this formula, so none was compared.", "Pr is calculated as trivalent, with its 4f electrons held in the core, so their moment and levels are left out. Its PAW file is pslibrary's, regenerated with an added f projector that was set by agreement with VASP.", "Holding 4f in the core leaves false steps in formation energy from one lanthanide to the next. In our tests against measurement, and relative to La₂O₃, the sesquioxides in plain r²SCAN are bound too weakly by 0.4 eV for each Pr, 0.25 for Nd and 0.1 for Sm, and too strongly by up to 0.1 for Tb to Er and 0.2 for Tm. Gd's and Lu's, with 4f in the valence, are 0.15 and 0.2 too weak on that scale. The steps are smaller in alloys. The energy above the hull mostly cancels these steps. A frozen 4f shell overstates the lanthanides' contraction. In our r²SCAN tests against measured cells, insulators' volumes were typically 2% too large with Pr or Nd and 1 to 2% too small with Dy to Tm, against 0.5% too large with Y, La or Lu. Pr's filled 4f level can really lie above the anions' bands, and narrow the gap greatly. Pr₂O₃'s measured optical gap is 3.9 eV (quoted by Boust et al., arXiv:2110.00400), while in our test HSE06 gave 5.3 with Pr's 4f shell frozen.", "r²SCAN puts Cu's and Ag's filled d levels too high, so such a compound's gap is typically 0.6 to 1.1 eV too narrow, and can close.", "With spin–orbit coupling a gap in r²SCAN is usually too narrow, so it needn't be nearer the real one than the gap without.", "Its values with spin–orbit coupling are our DFT code's without it, plus the changes that VASP finds in r²SCAN, since our DFT code can't add it with our PAW files that hold 4f electrons in the core."], "structure": {"cell": {"a": 4.086, "c": 9.114}, "sites": [["Pr", "1a", 0, 0, 0], ["Pr", "1b", 0.5, 0.5, 0.263], ["Cu", "2c", 0.5, 0, 0.6596], ["O", "2c", 0.5, 0, 0.1323], ["Te", "1a", 0, 0, 0.473], ["Se", "1b", 0.5, 0.5, 0.8184]], "relaxed_in": "r²SCAN", "before_relaxation": {"source": "a calculated one from the Open Quantum Materials Database", "space_group": "P4mm", "cell": {"a": 4.084, "c": 9.07}, "sites": [["Pr", "1a", 0, 0, 0], ["Pr", "1b", 0.5, 0.5, 0.2635], ["Cu", "2c", 0.5, 0, 0.6575], ["O", "2c", 0.5, 0, 0.1326], ["Te", "1a", 0, 0, 0.4699], ["Se", "1b", 0.5, 0.5, 0.8196]]}}, "values": {"formation_energy_eV_per_atom": -2.036, "energy_above_hull_meV_per_atom": 29, "band_gap_eV": 1.66, "gap_is_direct": true, "least_direct_gap_eV": 1.66, "density_g_per_cm3": 7.06, "volume_Å3_per_atom": 19.02, "magnetic_order_without_4f_moments": "none", "formation_energy_with_spin_orbit_eV_per_atom": -2.028, "band_gap_with_spin_orbit_eV": 1.53, "least_direct_gap_with_spin_orbit_eV": 1.53, "dimensions_of_bonding": 3, "is_polar": true, "nearest_neighbours_Å": {"Pr–O": 2.37, "Cu–Se": 2.5, "Cu–Te": 2.66}, "neighbours": {"Pr1": "4 O at 2.37 Å and 4 Se at 3.33 Å", "Pr2": "4 O at 2.37 Å and 4 Te at 3.47 Å [PrO₄Te₄ square antiprism]", "Cu": "2 Se at 2.50 Å, 2 Te at 2.66 Å and 4 Cu at 2.89 Å [CuSe₂Te₂ tetrahedron, angles 100 to 112°]", "O": "4 Pr at 2.37 Å", "Te": "4 Cu at 2.66 Å and 4 Pr at 3.47 Å", "Se": "4 Cu at 2.50 Å and 4 Pr at 3.33 Å"}, "shortest_distances_of_other_pairs_Å": {"Pr–Cu": 3.71, "Pr–Pr": 3.75}, "lowest_mixture_of_other_formulas": [{"formula": "Pr2O2Se", "space_group": "P-3m1", "share_of_atoms": 0.625, "formation_energy_eV_per_atom": -3.261, "structure_is_from": "the Materials Project"}, {"formula": "Cu7Te4", "space_group": "P-3m1", "share_of_atoms": 0.344, "formation_energy_eV_per_atom": -0.081, "structure_is_from": "OQMD"}, {"formula": "Cu", "share_of_atoms": 0.031}], "energy_above_that_mixture_meV_per_atom": 29}, "notes_on_the_results": {"notes": ["Through its 4 O and 4 Se, Pr1 shares faces with 4 Pr, edges with 4 Pr and 4 Cu, and corners with 4 Pr and 8 Cu. Through its 4 O and 4 Te, Pr2 shares faces with 4 Pr, edges with 4 Pr and 4 Cu, and corners with 4 Pr and 8 Cu. Through its 2 Te and 2 Se, Cu shares edges with 4 Pr and 4 Cu, and corners with 8 Pr and 4 Cu (Cu–Te/Se–Cu 100 to 109°).", "The formation energy is relative to double hcp Pr, fcc Cu, O₂ molecules, trigonal Te and trigonal Se.", "No moments survive from a start with parallel spins.", "The band gap is direct, at Γ.", "In VASP's r²SCAN, the gap with spin–orbit coupling is 1.52 eV, against 1.66 eV without it. Its band edges weren't searched for again with spin–orbit coupling, so its gap with that may be too wide."]}, "run_times": {"relaxation_and_ground_state": ["The learned potential PET-OMat, first guess at the structure, which DFT may not use (8 atoms): 10 s on 4 vCPUs (AMD EPYC).", "Our DFT code, r²SCAN single point, 2 runs (8 atoms): 14 s (64 k-points, spin-polarised) and 19 s (256 k-points) on 4 vCPUs (Intel Xeon).", "Our DFT code, r²SCAN relaxation (8 atoms, 64 k-points, 6 steps): 25 s on 4 vCPUs (Intel Xeon).", "Our DFT code, r²SCAN single point with band energies, 2 runs (8 atoms, 64 k-points): 15 s (bands at 3 k-points) and 24 s (bands at 63 k-points) on 4 vCPUs (Intel Xeon)."]}}